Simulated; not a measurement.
{"formula": "MnIn2Zr2S6", "space_group": "C2/m", "property": "band gap", "method": {"name": "HSE06, without phonons or spin–orbit coupling", "program": "dft", "known_error": "In our tests on eight chalcogenides of divalent manganese, HSE06 missed the measured gap by 0.3 eV on average, and was about 1 eV too narrow in the one oxide."}, "notes": ["Whether the gap is direct is judged in the zone of the magnetic cell, which is twice as large as the crystal's primitive cell and folds its bands.", "HSE06 with spin–orbit coupling isn't set up here for magnets.", "Spin–orbit coupling, which is left out, may change this gap.", "The remaining notes are on the crystal's structure and ground state.", "r²SCAN can choose the wrong magnetic order, or give one to a crystal that really has none."], "structure": {"cell": {"a": 6.409, "b": 11.139, "c": 7.728, "beta": 105.7}, "sites": [["Mn", "2a", 0, 0, 0], ["In", "4h", 0, 0.1645, 0.5], ["Zr", "4g", 0, 0.3334, 0], ["S", "4i", 0.2704, 0, 0.8084], ["S", "8j", 0.2338, 0.1708, 0.1968]], "relaxed_in": "r²SCAN", "starting_structure": "a calculated one from the Alexandria database"}, "values": {"band_gap_eV": 1.03, "gap_type": "indirect", "least_direct_gap_eV": 1.74, "band_gap_with_spin_orbit_eV": null}, "ground_state": {"method": "r²SCAN", "program": "dft", "energy_above_hull_meV_per_atom": 40, "band_gap_eV": 0.63, "magnetic_order": "antiferromagnetic"}, "run_times": {"this_property": ["HSE06 single point with band energies, 2 runs (22 atoms, 20 k-points, bands at 2 k-points, spin-polarised): 43 to 57 s each on 32 vCPUs (AMD EPYC).", "PBEsol+U single point, 2 runs (22 atoms, 9 k-points, spin-polarised): 9 to 12 s each on 4 vCPUs (AMD EPYC).", "PBEsol+U search for the lowest filling of the orbitals (22 atoms, 9 k-points, spin-polarised, light settings): 13 s on 4 vCPUs (AMD EPYC).", "Together these used 56 vCPU-minutes."]}}